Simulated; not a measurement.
{"formula": "Mg14CoZn", "space_group": "Amm2", "property": "magnetic ground state among collinear orders", "method": {"name": "r²SCAN", "program": "dft", "known_error": "On metals of V to Ni other than oxides and halides in our tests, it told rightly whether a magnet has a net moment or is an antiferromagnet in 82 of 96, made strong magnets' net moments 14% too large on average, and gave moments to 13 of 22 that have no magnetic order. Its competing phases and elements may have used any of our builds. Put on one zero, their energies agreed within 0.13 meV per atom in nine of ten, but about one magnetic run in fifty ended in another state."}, "notes": ["The moments are spins alone, and a site's is that within a sphere whose radius is about 0.4 of its atom's shortest bond.", "Moments that are too large can reverse the polarisation's sign, as they do in iron.", "r²SCAN puts the magnetic metals Cr, Fe and Co too low in energy beside many of their compounds, so one that has been made can seem unstable, most of all where that element is among its competing phases.", "In our tests r²SCAN made most magnetic metals' net moments too large, a few by over half. A weak moment can be several times too large, and even a large one may not be real."], "caution": "Some of these results are doubtful; see the notes after them.", "values": {"magnetic_order": "ferromagnetic", "kind_of_order_is_decided_in_this_method": true, "net_moment_μB_per_formula_unit": 1.49, "magnetisation_T": 0.052, "site_moments_μB": {"Co": 1.81}, "spin_polarisation_at_fermi_level_percent": -4, "list_of_orders": [{"order": "parallel spins", "energy_meV_per_magnetic_atom": 0}, {"order": "spins opposed in all of the Co–Co pairs at 6.20 Å and none at 9.90 Å", "energy_meV_per_magnetic_atom": 6.6}, {"order": "spins opposed in none of the Co–Co pairs at 6.20 Å and all at 9.90 Å", "energy_meV_per_magnetic_atom": 6.9}, {"order": "spins opposed in half of the Co–Co pairs at 6.20 Å and all at 9.90 Å", "energy_meV_per_magnetic_atom": 13.0}]}, "structure": {"cell": {"a": 9.903, "b": 6.333, "c": 10.658}, "sites": [["Mg", "2a", 0, 0, 0], ["Mg", "2a", 0, 0, 0.5], ["Mg", "4c", 0.2504, 0, 0.6717], ["Mg", "4c", 0.2552, 0, 0.1697], ["Mg", "4d", 0, 0.2492, 0.2541], ["Mg", "4e", 0.5, 0.2487, 0.2361], ["Mg", "8f", 0.2754, 0.2462, 0.9272], ["Co", "2b", 0.5, 0, 0.008], ["Zn", "2b", 0.5, 0, 0.5031]], "relaxed_in": "r²SCAN", "starting_structure": "a calculated one from the Alexandria database"}, "ground_state": {"method": "r²SCAN", "program": "dft", "energy_above_hull_meV_per_atom": 76}, "notes_on_the_results": {"notes": ["By their coarse meshes of k-points, the list's energies can be several meV off.", "The polarisation is averaged over about 0.1 eV, and is negative since it favours the minority spin.", "Learned potentials relaxed some other structures of this formula and put them higher, and DFT didn't calculate them, so one may still be lower.", "This is the lowest state found from eight collinear starts. The list's distances and energies, per Co, are from rougher runs with fewer k-points, on the structure relaxed from parallel spins. With the two compared states relaxed and with the full k-points, the best other state (spins opposed in none of the pairs at 6.20 Å and all at 9.90 Å) lies 4.7 meV per Co higher. The list leaves out further states, from +14.9 up."]}}